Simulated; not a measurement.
{"formula": "DyVO4", "space_group": "I4_1/amd", "property": "the elastic constants, and the bulk, shear and Young's moduli", "method": {"name": "small strains, starting from the crystal as relaxed in rVV10", "program": "VASP 6.6.1", "run_in": "rVV10", "as_run": ["VASP strained the relaxed crystal, in rVV10."], "in_general": "The cell is strained slightly along each independent direction, its atoms are relaxed, and the elastic constants are read from the stresses, in the ground state's own method and magnetic order. The moduli are Hill's means for a dense polycrystal at 0 K. They say how a perfect crystal gives at first, and nothing of when it yields or breaks. Our DFT code, VASP or ABINIT gives the forces and stresses, and our own scripts fit the constants to them. Outside our DFT code they also relax the atoms, and they correct VASP's stress for its cutoff.", "caveats": ["Our PAW files hold the 4f electrons of Dy in the core, as those of a trivalent ion, so its 4f moments and levels are left out unless a method treats that shell by name."]}, "notes": ["VASP strained the relaxed crystal, in rVV10."], "caution": "Some of these results are doubtful; see the notes after them.", "values": {"bulk_modulus_in_GPa": 136, "shear_modulus_in_GPa": 50, "Young's_modulus_in_GPa": 134}, "structure": {"origin_choice": 2, "cell": {"a": 7.19, "c": 6.353}, "sites": [["Dy", "4a", 0, 0.75, 0.125], ["V", "4b", 0, 0.25, 0.375], ["O", "16h", 0, 0.0651, 0.2011]], "relaxed_in": "rVV10", "starting_structure": "a measured one from the Crystallography Open Database"}, "notes_on_the_results": {"notes": ["Elastic constants in GPa (atoms relaxed under strains of about 1%, x along a and y in the plane of a and b): C₁₁ = 251, C₁₂ = 48.5, C₁₃ = 84.8, C₃₃ = 301, C₄₄ = 45.0, C₆₆ = 16.7.", "A polycrystal, by Hill's mean: bulk modulus 136 GPa, shear modulus 50.2 GPa, Young's modulus 134 GPa, Poisson's ratio 0.34. The crystal is so anisotropic that the mean is only a rough guide, since Reuss's and Voigt's bounds put the shear modulus between 40.0 and 60.4 GPa."]}, "run_times": {"this_calculation": ["The learned potential PET-OMat, finite-difference Hessian to precondition DFT's relaxation, 4 runs (12 atoms): 9 to 10 s each on 4 vCPUs (AMD EPYC), summing to 38 s.", "VASP, rVV10 relaxation in a fixed cell for the elastic constants, 4 runs (12 atoms, 5×5×5 k-mesh): from 3.0 min (3 steps) to 3.9 min (4 steps) on 16 vCPUs, summing to 14 min.", "Together these used 3.7 vCPU-hours."]}}